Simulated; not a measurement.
{"compound": "Zr(C5H4tBu)2Cl2", "formula": "C18H26Cl2Zr", "g_per_mol": 404.5, "ligands_with_charges_guessed_from_their_bond_lengths": {"C5H4tBu": "CC(C)(C)c1cc[cH-]c1, bound by 5 C in the start", "Cl": "[Cl-], bound by 1 Cl in the start"}, "crystal": "This packing is hypothetical. The start is the measured structure of Ti(C5H4tBu)2Cl2 (at 100 K, Guzei et al., 2009, doi:10.1021/cg8010772; COD 4509232), with its Ti replaced by Zr. A real crystal of the compound, if there is one, may pack or join in another way, which would probably make it less volatile. As it's used here, it's in P2_1 and is made of molecules, with 2 C18H26Cl2Zr in a primitive cell.", "method": "Plane-wave PAW DFT in VASP 6.6.1, at 520 eV, without spin–orbit coupling. rev-vdW-DF2 relaxed the crystal, with its cell and in its starting symmetry unless a mode at Γ proved clearly unstable, and the free molecule. r²SCAN-D4, r²SCAN+rVV10 and, in all but the dearest crystals, PBE0-D4 are single points on those structures. The compound is taken to stay this crystal and to evaporate whole: melting, other crystal forms, the loss of a ligand and decomposition weren't calculated, so a value doesn't show that it can be sublimed. Each molecule is in a cube that keeps it over 9 Å from its images, with a dipole correction. The crystal's k-mesh is 3×2×2 for its energies, in a primitive cell of 6.6×10.5×12.8 Å. PBE0's exact exchange is cut off at 7 Å in both phases. No larger or smaller molecule was tried in the vapour. Its vibrations weren't calculated, so it has no vapour pressure, and the crystal's stability is untested.", "known_errors": ["In a check against measurements, rev-vdW-DF2 met our marks for enthalpies and temperatures, but missed our mark for changes between like compounds. They're mostly halides, carbonyls, cyclopentadienyls and β-diketonates, with no amide or alkoxide. Some vibrations, single points and gases' shapes were redone after its first scores.", "On 69 measured crystals the enthalpy's mean error was 13% in rev-vdW-DF2, 13% in r²SCAN-D4, 19% in r²SCAN+rVV10 and 11% in PBE0-D4, with biases of +8%, +3%, +17% and +3%. Part of that is the measurements', as two of one compound differ by 13% on average, in the 39 that have several. In rev-vdW-DF2 the change between 92 like pairs was off by 14 kJ/mol (81% of its mean size), with the right sign in 40 of the 53 changes of 10 kJ/mol or more.", "On 29, the kelvins at which a measured pressure is reached were off by 8%, 12%, 8% and 12%, in that order of methods, and the pressures by a mean 1.0, 1.6, 1.0 and 1.7 powers of ten. For the 16 metal-organics, hypothetical packings included, log10 of the calculated pressure over the measured one averaged +1.2, +1.9, +0.1 and +2.4, and 9 M(acac)3's entropies of sublimation were 12 to 20% too high, which r²SCAN+rVV10's high enthalpies offset.", "Hypothetical packings were off by 24% in 25 enthalpies and 15% in 6 temperatures, in rev-vdW-DF2. The worst temperature, ZrBr4's, was off by -44%.", "A second DFT program, our DFT code, repeated 44 early crystals' static energies on the same structures. It differed by a mean 1.5% in r²SCAN+rVV10, but was always lower in rev-vdW-DF2: by 4 to 7% for compounds with carbon, and by up to 18% for halides.", "In small crystals, 680 eV (six tested) or finer grids (five) moved the static energies by 0.6% at most. Another 3 Å on the least vacuum and the mesh's least repeat (eleven) moved them by up to 0.3%, or 2% in SbI3. A larger cell for the vibrations moved six crystals' entropies by up to 1.6%, and their lowest optical modes by up to 7%, but in 39 whose first cell had forces of over 0.04 eV/Å it moved the entropy by up to 6%, and in 17 of those a low mode by 10 to 58%. ", "For a random 30 early molecules of over 35 atoms, a longer search of the gas's shapes, from another seed, gained at most 0.6 kJ/mol (0.3% of the static energy). "], "spin": {"net_unpaired_electrons": "0", "about": "No other spin of the crystal's own molecule was calculated."}, "sublimation": [{"change": "Zr(C5H4tBu)2Cl2, crystal → Zr(C5H4tBu)2Cl2, gas", "static_energy_kJ_per_mol": {"rev-vdW-DF2": 142.8, "r²SCAN-D4": 120.8, "r²SCAN+rVV10": 144.0, "PBE0-D4": 120.3, "range": "23.7 kJ/mol, 18% of their mean size"}, "enthalpy_at_298_K_kJ_per_mol_guessed_as_2RT_less": {"rev-vdW-DF2": 137.9, "r²SCAN-D4": 115.9, "r²SCAN+rVV10": 139.0, "PBE0-D4": 115.3, "range": "23.7 kJ/mol, 19% of their mean size"}}], "parts_of_the_first_static_energy_kJ_per_mol": {"parting_the_rigid_molecules_in_rev-vdW-DF2": 147.9, "their_relaxing_in_the_gas_in_rev-vdW-DF2": -5.1, "the_D4_term_of_r²SCAN-D4": 73.9, "the_D4_term_of_PBE0-D4": 118.7}, "in_rev-vdW-DF2": {"mean_bonds_Å": {"relaxed_crystal": {"Zr–Cl": 2.462, "Zr–C": 2.533}, "gas": {"Zr–Cl": 2.43, "Zr–C": 2.546}}, "crystal": {"density_g_per_cm3": 1.506, "short_contacts_between_molecules_Å": {"Cl···H": 2.56, "C···H": 2.65, "H···H": 2.16}, "space_group": "P2_1", "hall_symbol": "P 2yb", "cell_Å_and_degrees": [6.62, 12.834, 10.513, 90.0, 92.698, 90.0], "fractional_sites": "Zr 0.1552 0.8864 0.7508; Cl 0.9011 0.9779 0.8731; Cl 0.9073 0.7783 0.6292; C 0.3219 0.1551 0.9012; C 0.0486 0.2252 0.7496; C 0.4126 0.2482 0.7035; C 0.1612 0.5418 0.7376; C 0.5360 0.5544 0.7819; C 0.3791 0.6424 0.5907; C 0.2577 0.1732 0.7605; C 0.3458 0.6136 0.7302; C 0.3902 0.9288 0.5826; C 0.1959 0.9501 0.5262; C 0.4141 0.8601 0.9238; C 0.2340 0.8210 0.9739; C 0.4301 0.0043 0.6803; C 0.1145 0.0367 0.5903; C 0.4698 0.7917 0.8247; C 0.1762 0.7303 0.9042; C 0.2616 0.0728 0.6840; C 0.3248 0.7100 0.8128; H 0.2202 0.0998 0.9463; H 0.3185 0.2293 0.9538; H 0.4781 0.1251 0.9115; H 0.0555 0.3005 0.8001; H 0.0029 0.2409 0.6492; H 0.9322 0.1766 0.7918; H 0.5652 0.2137 0.7059; H 0.4197 0.3209 0.7594; H 0.3674 0.2675 0.6041; H 0.0216 0.5808 0.7019; H 0.1406 0.5158 0.8363; H 0.1837 0.4719 0.6789; H 0.5190 0.5299 0.8811; H 0.6720 0.6036 0.7784; H 0.5598 0.4845 0.7234; H 0.3943 0.5709 0.5339; H 0.5199 0.6871 0.5827; H 0.2521 0.6883 0.5488; H 0.4937 0.8676 0.5554; H 0.1195 0.9059 0.4498; H 0.4994 0.9284 0.9562; H 0.1509 0.8564 0.0495; H 0.5704 0.0101 0.7383; H 0.9655 0.0703 0.5703; H 0.6058 0.7989 0.7709; H 0.0418 0.6837 0.9187"}, "gas": {"Zr(C5H4tBu)2Cl2": {"search": "The learned potential OrbMol-v2 relaxed 24 shaken starts, with any groups turned, and no other isomer tried. DFT relaxed the shape that it has in the crystal's start, and the potential's lowest. The second ended lower, by 0.5 kJ/mol. One ring was then turned halfway to its next atom and it was relaxed again, which gained under 0.3 kJ/mol, if anything.", "ligand_atoms_at_bonding_distance": "Zr has 10 C and 2 Cl", "dipole_D": 3.49, "structure_Å": "Zr -0.173 -0.213 0.295; Cl -0.981 1.782 -0.834; Cl 1.953 -0.583 -0.825; C 0.461 3.964 1.669; C 2.357 2.818 0.485; C 2.423 3.122 2.973; C -0.516 -0.546 -3.629; C -1.982 -2.579 -3.725; C 0.459 -2.828 -3.240; C 1.502 2.839 1.764; C -0.769 -1.935 -3.016; C -0.674 -0.108 2.732; C 0.599 -0.735 2.594; C -1.339 -2.375 0.705; C -2.342 -1.415 0.381; C -0.526 1.252 2.365; C 1.519 0.255 2.164; C -0.585 -2.622 -0.469; C -2.204 -1.099 -0.995; C 0.839 1.494 2.022; C -1.122 -1.844 -1.539; H -0.239 3.793 0.838; H 0.972 4.924 1.496; H -0.115 4.056 2.603; H 2.890 3.777 0.381; H 3.107 2.014 0.511; H 1.733 2.670 -0.408; H 1.850 3.120 3.914; H 2.899 4.109 2.860; H 3.218 2.366 3.055; H 0.372 -0.072 -3.187; H -1.372 0.128 -3.475; H -0.352 -0.646 -4.714; H -2.880 -1.948 -3.633; H -2.212 -3.567 -3.296; H -1.764 -2.709 -4.798; H 0.680 -2.885 -4.317; H 0.278 -3.855 -2.882; H 1.346 -2.427 -2.729; H -1.592 -0.583 3.070; H 0.835 -1.777 2.802; H -1.186 -2.844 1.673; H -3.094 -1.010 1.055; H -1.325 1.989 2.340; H 2.573 0.082 1.958; H 0.271 -3.290 -0.540; H -2.819 -0.386 -1.538"}}}, "run_times": ["r²SCAN single point on a molecule, to choose its spin, in VASP (47 atoms): 97 s on 16 vCPUs (AMD EPYC).", "rev-vdW-DF2 relaxation of a crystal and its cell in VASP (94 atoms): 1,543 s on 16 vCPUs (AMD EPYC).", "single points on a crystal, up to r²SCAN+rVV10, in VASP (94 atoms): 438 s on 16 vCPUs (AMD EPYC).", "single points on a crystal, up to PBE0, in VASP (94 atoms): 3,677 s on 16 vCPUs (AMD EPYC).", "rev-vdW-DF2 single point on a molecule in its crystal's shape, in VASP (47 atoms): 136 s on 16 vCPUs (AMD EPYC).", "a search of a molecule's shapes, with the learned potential OrbMol-v2 (47 atoms): 267 s on 8 vCPUs (AMD EPYC).", "rev-vdW-DF2 relaxation of a molecule in VASP, 3 runs (47 atoms): 866 to 2,828 s each on 16 vCPUs (AMD EPYC).", "single points on a molecule, up to r²SCAN+rVV10, in VASP (47 atoms): 574 s on 16 vCPUs (AMD EPYC).", "single points on a molecule, up to PBE0, in VASP (47 atoms): 363 s on 16 vCPUs (AMD EPYC)."]}